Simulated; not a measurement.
{"formula": "Sr8PdGa2", "space_group": "C2/m", "property": "barrier to an atom's migration", "of": {"atom": "Sr", "mechanism": "vacancy", "path": "the easiest"}, "method": {"name": "r²SCAN+rVV10 in a supercell, on paths from nudged elastic bands in the learned potential PET-OMat", "program": "The DFT code, with UPET 0.3.1 and ASE 3.30 for the paths", "known_error": "For vacancies in eight pure metals in our tests, plain r²SCAN missed measured barriers by 0.12 eV on average."}, "notes": ["The barrier is the least energy, above the lowest form of one isolated vacancy, at which the hops that were found join into an endless path. The energy to make the vacancy, its binding to other defects, and zero-point motion are left out.", "The supercell has 55 atoms and repeats every 8.7 Å, with the crystal's lattice held. The vacancy is neutral, since the crystal is a metal.", "The potential's own figures come from structures that the learned potential PET-OMat relaxed and DFT didn't. The potential was trained on PBE.", "Only hops between Sr's own sites were tried, though in an alloy a path through another element's may be lower.", "An element's sites are numbered in the order in which the structure lists them.", "The search follows a limited number of forms and hops, and can miss a lower path.", "Fixed settings of the search for hops, unless a run says otherwise: BFGS relaxes the defect's forms to 0.015 eV/Å or for 150 steps, whichever comes first. Each hop is first relaxed halfway along, in up to 5 of the roomiest ways past the atoms in between. Only hops that may bear on a barrier, and a few more, get a band, by one of those ways. Another way gets one only if its middle lies below that band's top, so a lower way can be missed. A band starts with 5 to 9 images between its ends, and has springs of 1 eV/Å² and the improved tangent. FIRE moves it to 0.3 eV/Å or for 25 steps, and then, with its top image climbing and looser limits for the others, to 0.04 eV/Å or for 80 steps. A band that passes a resting place is split there. A top image that hasn't settled is then moved on its own, by BFGS. A hop is given up if its ends relax to other places, if over 0.12 eV/Å is left on its top image, or if an atom jumps over 2.2 Å between images. In a larger cell BFGS relaxes each form and saddle to 0.01 eV/Å or for 110 steps, with a saddle kept from moving along its unstable mode, or along its band if none is found. It counts as lost there if its fastest atom's distance to one of its 4 nearest neighbours changes by over 0.3 Å. Any band still running 120 minutes into the search is stopped, and so is any relaxation at 180 minutes.", "Fixed settings of the denser bands in PET-OMat: up to 12 hops that still have no saddle, and may decide the easiest path or the barrier that was asked for, get such bands from two starts, and keep the lower. Those have 7 to 35 images between their ends, whatever number the run has set, and springs of 5 eV/Å². FIRE moves them whole for up to 250 steps, and only then do their top images climb, by BFGS. They are given up 220 minutes into the search, and in this potential the search's other two limits on time are 180 minutes longer than usual.", "Fixed settings of DFT's correction of a hop: it takes up to 10 quasi-Newton steps, which start from the potential's force constants and move no atom over 0.2 Å. They end once the next is predicted to change the energy by under 0.02 eV, or 0.06 after the last that is allowed, and that change is added. A saddle whose first forces reach 0.15 eV/Å (rms) is also tested by a step off it, if any step is left.", "The remaining notes are on the crystal's structure and ground state.", "r²SCAN+rVV10 can give a metal moments that are too large, or that the real one lacks, and can choose the wrong order."], "caution": "Some of these results are doubtful; see the notes after them.", "values": {"barrier_eV": 0.48, "path_crosses_the_crystal": "along b", "hops_calculated_in_DFT": [{"between": "Sr1 and Sr4", "length_Å": 4.12, "saddle_above_the_lowest_form_eV": 0.48}, {"between": "Sr1 and Sr3", "length_Å": 4.16, "saddle_above_the_lowest_form_eV": 0.69}, {"between": "Sr3 and Sr3", "length_Å": 4.4, "saddle_above_the_lowest_form_eV": 0.72}], "energy_above_the_lowest_form_eV": {"Sr1": 0.0, "Sr3": 0.42, "Sr4": 0.44}, "neighbours_of_the_moving_atom": {"at_the_limiting_saddle": "2 Ga at 3.16 to 3.44 Å and 1 Pd at 3.31 Å", "nearest_other_atom_there": "Sr at 3.77 Å", "nearest_Ga_there_had_they_not_moved": "2.82 to 3.64 Å", "nearest_Ga_when_it_is_on_its_lattice_site": "1 at 3.57 Å"}, "by_the_learned_potential_alone": {"barrier_without_size_correction_eV": 0.38, "energies_along_the_limiting_hop_without_size_correction_eV": [0.13, 0.17, 0.22, 0.3, 0.27, 0.35, 0.38, 0.36, 0.34], "limiting_hop_bows_by_Å": 0.1}}, "structure": {"cell": {"a": 24.257, "b": 4.363, "c": 8.661, "beta": 90.94}, "sites": [["Sr", "4i", 0.1123, 0, 0.5268], ["Sr", "4i", 0.1251, 0, 0.0088], ["Sr", "4i", 0.2577, 0, 0.2811], ["Sr", "4i", 0.4897, 0, 0.7626], ["Pd", "2a", 0, 0, 0], ["Ga", "4i", 0.3431, 0, 0.715]], "relaxed_in": "r²SCAN+rVV10", "starting_structure": "a calculated one from the Alexandria database"}, "ground_state": {"method": "r²SCAN+rVV10", "program": "dft", "energy_above_hull_meV_per_atom": 60, "magnetic_order": "ferromagnetic", "kind_of_order_is_decided_in_this_method": false}, "notes_on_the_results": {"notes": ["As the potential relaxes it in this supercell, without DFT, the vacancy is lowest at Sr1 (2 atoms of Ga have moved up to 2.6 Å). It is 0.25 eV higher at Sr3 and 0.34 eV higher at Sr4 (2 atoms of Pd have moved up to 1.7 Å). A plain vacancy at Sr2 isn't stable.", "The barrier isn't corrected for the strain between the defect and its periodic copies, which is often worth 0.1 eV. The potential's correction, from a cell of 275 atoms (23.5 Å), wasn't applied, since its energies shift there against each other by up to 0.21 eV, which is more than strain would explain, so the cell's size may matter more than usual. The potential's own barrier is about the same in both cells, at 0.38 and 0.41 eV.", "The supercell's net moment is 1.3 μB with the vacancy at rest, and 2.4 at the saddle. Each was started from one pattern of spins, and other states of the spins or orbitals, which weren't searched, could shift the barrier.", "On the potential's vacancy and saddle, r²SCAN+rVV10 found forces of 0.09 eV/Å (rms). Relaxing them in r²SCAN+rVV10 moved atoms by up to 0.11 Å. That took 1 step for the vacancy and 1 step for the saddle.", "Of 19 candidate hops, the potential has a finished band for 15. With no correction for the cell's size, it has the limiting hop's top at 0.38 eV. The lowest hops that this calculation left to the potential are one from Sr1 to Sr3, of 4.15 Å in the ac plane, with its top at 0.51 eV; one from Sr1 to Sr4, in which 2 atoms move together, by 4.18 and 4.08 Å, at 0.65 eV; one from Sr1 to Sr1, of 4.36 Å along b, at 0.67 eV. Those with no finished band include one from Sr1 to Sr4, of 4.24 Å, whose roughly relaxed middle lies at 0.55 eV.", "No barrier is given for all three directions, since the search in the learned potential failed to reach the saddle of a hop that may decide the barrier.", "To the potential this lattice is squeezed, with a mean pressure of 0.6 GPa, which can shift its own values. PET-OMat takes no spins as input, and learned mostly from parallel ones.", "In the supercell the potential has 0.38 eV for the saddle that limits its own easiest path, and on the same structures, with no atom moved, a second potential, MACE-MPA-0, has 0.38 eV.", "The remaining notes are on the crystal's structure and ground state.", "The magnetic order is undecided, since a rougher run with opposed spins, which are slight within the atomic spheres, ended near or below parallel spins and wasn't followed up."]}, "run_times": {"this_property": ["The learned potential PET-OMat, relaxations and nudged elastic bands for a vacancy's hops, then single points of the smaller cell in MACE-MPA-0 (54 atoms, at least 15 paths, minima and saddles relaxed again with 274 atoms): 39 min on 16 vCPUs (AMD EPYC).", "The learned potential PET-OMat, finite-difference Hessian to precondition DFT's steps, 6 runs (54 atoms): 27 to 33 s each on 4 vCPUs (AMD EPYC), summing to 3.1 min.", "r²SCAN+rVV10 single point, 15 runs (54 atoms, 24 k-points, spin-polarised): 10 to 31 min each on 16 vCPUs, summing to 4.9 h.", "Together these used 89 vCPU-hours."]}}